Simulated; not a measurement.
{"formula": "K3Ca(PO4)2", "space_group": "C2/m", "property": "orbital make-up of the electronic states", "method": {"name": "r²SCAN, with Löwdin's projections of the states", "program": "our DFT code", "known_error": "In our tests on 61 crystals, our DFT code and VASP agreed within 0.05 eV on a centre and 1 point on a share nine times in ten, but another choice of orbitals often changes a share by 10 to 60% of itself, and typically moves a centre by 0.1 eV, or by 0.3 for an early metal's d and 0.7 for a metal's p."}, "notes": ["Our DFT code projects the states on free atoms' orbitals, made orthogonal by Löwdin's method, and our own script averages over energy, so counts and shares are approximate.", "A shell's centre is the mean energy of the middle 80% of its filled states, over all its element's atoms, and its marks are the means around their 10% and 90% points. Its count includes its share of the bonds, so a formally empty shell has one too.", "What a shell has below the lowest energy that is counted, as in the 2s bands of N, O and F, is left out, so its count can be short.", "Energies are from the valence-band top, and states are counted down to −12 eV, or −17 for K 3p. A shell may have gaps between its marks, so its centre is a mean and needn't be a level. Weight in a distant band can pull a mark far out, and the centre too.", "The shares of the highest filled and the lowest empty state are means over any states that are degenerate with them. Those within 0.3 eV can differ, since a flatter band nearby can outweigh that state.", "The rest of the states lies in shells that aren't named, such as most elements' outer s, or in no orbital, as between the atoms. Most metals' empty p shells aren't projected on, so their neighbours' counts and shares take in part of that weight.", "The empty d shell of Ca is projected on for the shares, and not for the counts.", "The d shell of Ca is wide enough to take in part of the neighbours' states, so its weight in the filled states can be too high.", "The remaining notes are on the crystal's structure and ground state.", "Where the moments lie on non-metals, the gap in r²SCAN can be far narrower than a hybrid functional's.", "r²SCAN can choose the wrong magnetic order, or give one to a crystal that really has none."], "caution": "The crystal's structure or ground state is in some doubt; see the notes after the results.", "values": {"filled_shells": {"K 3p": {"electrons_per_atom": 6.0, "centre_eV": -11.3, "lower_mark_eV": -11.5, "upper_mark_eV": -11.2}, "P 3p": {"electrons_per_atom": 1.0, "centre_eV": -4.5, "lower_mark_eV": -5.0, "upper_mark_eV": -2.8}, "O 2p": {"electrons_per_atom": 5.1, "centre_eV": -2.29, "lower_mark_eV": -5.3, "upper_mark_eV": -0.3}}, "shares_within_0.3_eV_of_the_valence_band_top_percent": {"O 2p": 98, "the rest": 1}, "shares_within_0.3_eV_of_the_conduction_band_bottom_percent": {"O 2p": 96, "P 3p": 1, "Ca 3d": 1, "the rest": 3}, "shares_of_the_highest_filled_state_percent": {"O 2p": 98, "Ca 3d": 1, "the rest": 1}, "shares_of_the_lowest_empty_state_percent": {"O 2p": 93, "Ca 3d": 2, "P 3p": 1, "the rest": 4}, "other_spins_edge_below_the_valence_band_top_eV": 0.08, "other_spins_edge_above_the_conduction_band_bottom_eV": 5.2, "top_and_bottom_have_opposite_spins": false}, "structure": {"cell": {"a": 9.92, "b": 5.69, "c": 7.366, "beta": 96.02}, "sites": [["K", "2a", 0, 0, 0], ["K", "4i", 0.3291, 0, 0.3087], ["Ca", "2c", 0, 0, 0.5], ["P", "4i", 0.3469, 0, 0.7559], ["O", "4i", 0.1915, 0, 0.7158], ["O", "4i", 0.3761, 0, 0.9679], ["O", "8j", 0.0928, 0.279, 0.3242]], "relaxed_in": "r²SCAN", "starting_structure": "a calculated one from the Alexandria database"}, "ground_state": {"method": "r²SCAN", "program": "our DFT code", "energy_above_hull_meV_per_atom": 32, "magnetic_order": "ferromagnetic", "kind_of_order_is_decided_in_this_method": false}, "notes_on_the_results": {"notes": ["The highest energy at which K 3p holds most of the states is −11.17 eV, and the next band begins 3.80 eV above that.", "The remaining notes are on the crystal's structure and ground state.", "The crystal's relaxation began in space group P-3m1 with 14 atoms in the primitive cell, and didn't keep that symmetry.", "The magnetic order is undecided, since the lowest states are too close to rank with confidence.", "The gap depends on the order: in r²SCAN and on the same k-points, another state, with opposed spins and no net moment, has a gap that is 0.14 eV wider."]}, "run_times": {"this_property": ["Our DFT code, r²SCAN single point with density of states, 2 runs (28 atoms, 6×6×6 k-mesh, 11×11×11 k-mesh for the density of states, spin-polarised): 6.0 to 8.1 min each on 16 vCPUs (Intel Xeon).", "Of these, the runs added for the analysis of the shells (methods run: r²SCAN) used 96 vCPU-minutes.", "Of these, the runs added for the analysis of the band edges (methods run: r²SCAN) used 2.2 vCPU-hours.", "A calculation may also rest on runs that weren't added for it."]}}